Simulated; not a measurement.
{"material": "amorphous SiO₂/largely crystalline HfO₂ with an oxide layer of 50% B and 50% Sc", "family": "dipole layers between amorphous silica and largely crystalline hafnia", "design": {"dopant": "B", "codopant": "Sc", "share": 50}, "added_cations_1e14_per_cm2": {"B": 3.63, "Sc": 3.63}, "method": "Learned potentials made this structure. NEP89 quenched the two films, and PET-MAD relaxed them, and then, with every mass set to 25 u, melted the middle of the stack at 5000 K, held it at 3200 K for 4.5 ps, cooled it to 1400 K in 9 ps and then to 100 K, and relaxed it. r²SCAN at 500 eV (PAW, Γ point, dipole correction) then relaxed it for up to 12 steps, towards 0.12 eV/Å. Atoms tagged 0 stayed where the potentials put them, and those tagged 2 moved as one body. The undoped stacks' and crystalline oxides' values were calculated beforehand in the DFT code, with the same PAW files. A threshold shift is the vacuum step of a blank, which is the same stack with a layer of HfO₂, less this stack's.", "check_against_measurements": "This method missed its check: for six elements, differences between mean shifts were 0.32 V off, where 0.25 was allowed and predicting no change gives 0.44. That supports a large change's direction, and not its size. The other quantities are unchecked. No measured shift was compared for B. Measured with Sc alone, in other stacks: −0.05 V for a whole film of its oxide, with fixed charge taken out (Adachi et al., ECS Transactions 11(4), 157, 2007).", "limits": "There is no silicon channel, gate metal or fixed charge, and the layer was put at the interface by hand. The potentials have no explicit long-range electrostatics. PET-MAD's energies favour large dipoles more than r²SCAN's do, so it probably exaggerates differences between layers. The slab's free faces can set its gap. The melt's height is fixed by an assumed volume for each oxide, which the added thickness mostly repeats.", "note": "This is one small glass. Its step scatters from glass to glass by 0.6 to 1.2 V, depending on the layer, so only the mean of many is a prediction. A state's shares are as the DFT code divides it among the atoms, and another division would give other shares.", "zero_of_the_shifts": "The blank only adds HfO₂ to HfO₂, which should shift nothing, yet its vacuum step lies 0.26 ± 0.05 V from that of the stack with no layer, for an unknown cause. So the zero of these shifts is unsure by about that much, and those from the blank were mostly more negative than the measured ones. This layer's mean shift is negative from the blank and positive from the stack with no layer, so the calculation doesn't show which way it moves a threshold.", "threshold_shift_of_all_cells_V": {"mean": -0.208, "standard_error": 0.075, "cells": 126, "mean_from_the_stack_with_no_layer": 0.061}, "r2SCAN": {"vacuum_step_hafnia_less_silica_eV": -0.295, "slab_gap_eV": 4.14, "highest_filled_state_shares": {"O": 0.95, "Si": 0.0, "Hf": 0.05, "B": 0.0, "Sc": 0.0}, "lowest_empty_state_shares": {"O": 0.57, "Si": 0.36, "Hf": 0.04, "B": 0.0, "Sc": 0.03}, "threshold_shift_V": -0.721, "largest_force_left_eV_per_angstrom": 0.097, "dopants": {"B": {"effective_coordination_number": 2.96, "oxygen_bond_angstrom": 1.371, "share_of_its_oxygens_on_Si": 0.36, "share_of_its_oxygens_on_Hf": 0.36}, "Sc": {"effective_coordination_number": 4.11, "oxygen_bond_angstrom": 2.001, "share_of_its_oxygens_on_Si": 0.38, "share_of_its_oxygens_on_Hf": 0.56}}, "Si_O_Si_bridges": 41, "oxygens_on_one_Si": 13, "O_O_bonds": 0}, "structure_from_the_learned_potentials": {"cell_angstrom": [10.5, 10.5, 29.0], "elements": "O Si O O O Si Si Si Si O O Si O O O O Si O O O O O O Si O Si O O O O O Si O O O O Si O O Si O O Si O Si Si O O O Si Si Si Si O Si Si O Si O O O Si Si O O O O O O O O O O Hf O O O Hf Hf Hf O O O Hf O O O O Hf Hf Hf Hf O Hf Hf O O O O O Hf Hf O O O Hf Hf Hf O O O O O O O Hf O O O O O O O Hf O O Hf Hf Hf O O Hf O O O O Hf O O O O O O Hf O O O O B O B O Sc O B O Sc O O O B O Sc Sc", "tags": "10011101111111000001100011010111011110101011100001010001110100000111000122221112212121111111212211222121222122221112111221121212211122112211221211111111111111111111", "positions_angstrom": [[5.662, 9.983, 12.321], [4.524, 10.298, 5.977], [1.972, 4.996, 6.523], [3.114, 10.306, 9.991], [2.85, 3.183, 11.037], [5.832, 3.03, 14.442], [3.104, 3.962, 7.093], [9.144, 9.803, 13.786], [5.828, 8.72, 11.348], [0.646, 9.23, 10.363], [9.638, 10.288, 12.334], [2.2, 9.574, 11.099], [2.364, 4.395, 14.854], [7.286, 3.875, 10.99], [4.598, 0.019, 7.615], [3.506, 0.895, 5.314], [0.924, 6.164, 6.988], [7.426, 4.479, 6.37], [9.435, 8.549, 8.687], [2.174, 10.163, 15.599], [7.415, 8.367, 11.318], [1.912, 10.171, 6.918], [0.801, 6.593, 8.557], [9.848, 1.529, 6.321], [9.134, 8.354, 16.176], [8.096, 6.927, 11.098], [3.828, 8.836, 5.753], [0.771, 5.237, 13.428], [4.62, 3.964, 6.426], [4.43, 3.744, 14.049], [5.007, 7.469, 11.999], [10.488, 7.666, 9.507], [3.237, 8.404, 8.271], [5.79, 2.792, 16.042], [7.921, 5.991, 12.384], [1.874, 7.492, 16.7], [6.102, 0.092, 13.767], [7.57, 10.186, 7.57], [9.32, 3.796, 12.623], [2.565, 8.672, 6.797], [0.46, 1.357, 10.607], [9.697, 3.078, 6.728], [10.34, 3.943, 13.927], [2.568, 8.063, 11.458], [7.801, 4.383, 12.464], [2.15, 1.126, 6.197], [9.974, 0.565, 7.634], [9.91, 5.659, 6.604], [6.497, 2.114, 6.957], [2.708, 4.496, 10.084], [7.138, 0.727, 6.387], [10.069, 0.102, 10.853], [8.919, 4.444, 7.076], [8.658, 4.427, 8.694], [4.135, 9.626, 8.9], [7.294, 4.657, 9.552], [5.354, 9.078, 9.821], [3.517, 6.828, 11.931], [6.092, 4.233, 8.572], [3.504, 5.739, 10.776], [2.488, 2.455, 7.093], [8.942, 10.105, 8.452], [6.124, 3.7, 7.029], [1.508, 7.546, 6.314], [8.492, 1.073, 5.542], [7.272, 6.247, 9.873], [8.742, 0.129, 9.949], [9.696, 7.011, 10.733], [3.309, 4.565, 8.558], [6.03, 0.002, 5.441], [0.724, 1.404, 5.464], [6.973, 3.998, 13.789], [3.73, 2.733, 21.868], [5.48, 3.85, 22.15], [0.233, 5.26, 21.668], [5.473, 5.221, 23.618], [0.267, 3.965, 18.113], [7.251, 0.263, 19.566], [7.244, 5.487, 19.55], [7.232, 1.267, 23.259], [7.23, 0.01, 21.677], [7.136, 6.821, 17.937], [1.979, 10.47, 23.631], [5.573, 2.805, 18.111], [7.227, 7.984, 21.86], [9.833, 6.304, 17.682], [2.042, 9.437, 20.024], [7.378, 1.655, 18.033], [8.847, 8.076, 18.328], [3.713, 0.158, 19.532], [0.118, 5.492, 19.437], [1.994, 2.82, 18.44], [3.718, 5.261, 21.668], [9.107, 2.668, 18.474], [8.983, 3.848, 22.152], [8.976, 5.223, 23.62], [0.307, 1.51, 17.997], [9.06, 1.336, 19.917], [8.985, 10.471, 23.629], [5.48, 10.471, 23.632], [5.477, 9.101, 22.16], [3.782, 5.408, 19.502], [3.727, 0.009, 21.676], [5.438, 9.33, 20.057], [0.232, 2.734, 21.87], [3.723, 6.512, 23.253], [1.98, 3.851, 22.156], [0.336, 0.096, 19.567], [0.232, 0.011, 21.672], [0.226, 7.985, 21.863], [5.484, 2.414, 23.679], [1.972, 7.664, 23.683], [8.979, 4.081, 20.0], [3.89, 6.841, 17.882], [2.041, 10.439, 12.44], [3.731, 1.264, 23.259], [7.67, 10.311, 14.087], [7.174, 9.336, 18.128], [5.468, 6.607, 19.848], [1.983, 2.413, 23.686], [5.478, 7.661, 23.681], [7.497, 4.18, 17.895], [9.173, 8.184, 13.848], [7.225, 6.514, 23.248], [4.163, 9.542, 17.835], [7.223, 5.26, 21.664], [5.517, 8.089, 18.432], [8.978, 9.102, 22.156], [0.232, 1.262, 23.26], [2.054, 1.437, 19.845], [1.916, 6.479, 18.934], [1.534, 0.84, 14.116], [7.234, 2.735, 21.865], [8.973, 7.664, 23.68], [5.455, 1.359, 19.608], [2.006, 4.167, 20.022], [1.976, 9.102, 22.156], [3.725, 7.984, 21.869], [9.651, 4.024, 15.343], [5.577, 4.079, 19.854], [1.977, 5.222, 23.63], [8.981, 2.414, 23.686], [8.963, 9.355, 20.02], [0.226, 6.516, 23.253], [1.082, 4.605, 10.118], [5.197, 10.077, 14.966], [5.973, 1.68, 13.584], [2.984, 2.07, 14.993], [3.275, 3.384, 14.646], [8.006, 6.531, 15.126], [2.072, 5.334, 13.874], [0.724, 2.602, 13.535], [8.586, 5.3, 16.483], [2.966, 6.221, 13.341], [8.713, 7.652, 15.061], [3.664, 1.578, 17.817], [3.926, 0.282, 16.24], [8.93, 6.673, 19.912], [10.305, 10.424, 14.754], [3.734, 4.027, 18.057], [2.501, 7.016, 17.758], [0.073, 9.243, 18.083], [0.649, 8.952, 16.255], [0.91, 3.114, 11.341]]}, "structure_after_r2SCAN": {"cell_angstrom": [10.5, 10.5, 29.0], "elements": "O Si O O O Si Si Si Si O O Si O O O O Si O O O O O O Si O Si O O O O O Si O O O O Si O O Si O O Si O Si Si O O O Si Si Si Si O Si Si O Si O O O Si Si O O O O O O O O O O Hf O O O Hf Hf Hf O O O Hf O O O O Hf Hf Hf Hf O Hf Hf O O O O O Hf Hf O O O Hf Hf Hf O O O O O O O Hf O O O O O O O Hf O O Hf Hf Hf O O Hf O O O O Hf O O O O O O Hf O O O O B O B O Sc O B O Sc O O O B O Sc Sc", "tags": "10011101111111000001100011010111011110101011100001010001110100000111000122221112212121111111212211222121222122221112111221121212211122112211221211111111111111111111", "positions_angstrom": [[5.951, 10.106, 12.169], [4.524, 10.298, 5.977], [1.972, 4.996, 6.523], [3.14, 10.306, 9.988], [3.064, 3.121, 10.927], [6.124, 3.0, 14.456], [3.104, 3.962, 7.093], [9.408, 9.953, 13.755], [5.952, 8.782, 11.279], [0.706, 9.208, 10.34], [9.87, 10.451, 12.294], [2.263, 9.52, 11.091], [2.585, 4.412, 14.856], [7.416, 3.847, 10.988], [4.598, 0.019, 7.615], [3.506, 0.895, 5.314], [0.924, 6.164, 6.988], [7.426, 4.479, 6.37], [9.435, 8.549, 8.687], [2.61, 10.105, 15.452], [7.517, 8.367, 11.217], [1.912, 10.171, 6.918], [0.801, 6.593, 8.557], [9.848, 1.529, 6.321], [9.785, 8.139, 16.027], [8.148, 6.907, 11.058], [3.828, 8.836, 5.753], [0.941, 5.291, 13.531], [4.62, 3.964, 6.426], [4.759, 3.858, 14.306], [5.102, 7.608, 12.023], [10.514, 7.684, 9.504], [3.237, 8.404, 8.271], [6.314, 2.581, 15.987], [7.994, 5.98, 12.347], [2.576, 7.375, 16.556], [6.38, 0.165, 13.633], [7.57, 10.186, 7.57], [9.553, 3.84, 12.576], [2.565, 8.672, 6.797], [0.593, 1.372, 10.404], [9.697, 3.078, 6.728], [10.579, 3.914, 13.891], [2.643, 7.995, 11.381], [8.011, 4.372, 12.435], [2.15, 1.126, 6.197], [9.974, 0.565, 7.634], [9.91, 5.659, 6.604], [6.497, 2.114, 6.957], [2.901, 4.526, 10.135], [7.138, 0.727, 6.387], [10.188, 0.158, 10.775], [8.919, 4.444, 7.076], [8.658, 4.427, 8.694], [4.135, 9.626, 8.9], [7.305, 4.639, 9.562], [5.39, 9.08, 9.771], [3.677, 6.844, 11.916], [6.092, 4.233, 8.572], [3.808, 5.709, 10.802], [2.488, 2.455, 7.093], [8.942, 10.105, 8.452], [6.124, 3.7, 7.029], [1.508, 7.546, 6.314], [8.492, 1.073, 5.542], [7.276, 6.228, 9.863], [8.805, 0.145, 9.951], [9.742, 6.986, 10.707], [3.309, 4.565, 8.558], [6.03, 0.002, 5.441], [0.724, 1.404, 5.464], [7.266, 3.928, 13.778], [4.45, 2.595, 21.734], [6.2, 3.712, 22.015], [0.954, 5.122, 21.533], [6.194, 5.082, 23.484], [0.992, 3.807, 17.988], [7.966, 0.122, 19.428], [7.93, 5.338, 19.445], [7.953, 1.128, 23.124], [7.951, -0.128, 21.543], [7.835, 6.655, 17.77], [2.699, 10.332, 23.496], [6.268, 2.653, 18.041], [7.948, 7.846, 21.726], [10.478, 6.116, 17.557], [2.748, 9.282, 19.874], [8.075, 1.501, 17.898], [9.542, 7.925, 18.224], [4.401, 0.008, 19.418], [0.81, 5.333, 19.296], [2.689, 2.664, 18.335], [4.439, 5.122, 21.533], [9.808, 2.528, 18.295], [9.704, 3.71, 22.018], [9.697, 5.085, 23.485], [1.02, 1.348, 17.846], [9.777, 1.204, 19.746], [9.706, 10.333, 23.495], [6.201, 10.333, 23.498], [6.198, 8.963, 22.025], [4.471, 5.266, 19.371], [4.447, -0.129, 21.541], [6.137, 9.179, 19.91], [0.953, 2.595, 21.736], [4.444, 6.374, 23.119], [2.701, 3.713, 22.022], [1.037, -0.048, 19.427], [0.952, -0.127, 21.537], [0.947, 7.847, 21.728], [6.204, 2.275, 23.544], [2.693, 7.526, 23.548], [9.679, 3.939, 19.839], [4.58, 6.697, 17.746], [2.165, 10.404, 12.422], [4.452, 1.126, 23.124], [7.968, 10.593, 14.006], [7.876, 9.175, 18.001], [6.176, 6.474, 19.701], [2.703, 2.275, 23.552], [6.198, 7.523, 23.546], [8.098, 4.026, 17.807], [9.334, 8.338, 13.726], [7.946, 6.376, 23.114], [4.828, 9.384, 17.698], [7.943, 5.121, 21.529], [6.202, 7.95, 18.29], [9.699, 8.963, 22.021], [0.953, 1.124, 23.125], [2.731, 1.293, 19.747], [2.594, 6.332, 18.775], [1.836, 0.866, 14.126], [7.955, 2.596, 21.731], [9.694, 7.525, 23.545], [6.16, 1.203, 19.491], [2.722, 4.039, 19.892], [2.696, 8.963, 22.022], [4.446, 7.846, 21.734], [9.944, 3.81, 15.33], [6.26, 3.945, 19.764], [2.697, 5.083, 23.495], [9.702, 2.276, 23.551], [9.676, 9.224, 19.883], [0.947, 6.377, 23.118], [1.304, 4.734, 10.344], [5.57, 9.945, 14.793], [5.999, 1.722, 13.491], [3.249, 2.121, 15.02], [3.554, 3.443, 14.74], [8.569, 6.419, 14.924], [2.261, 5.358, 13.907], [1.014, 2.626, 13.414], [9.052, 5.283, 16.422], [3.133, 6.238, 13.322], [9.186, 7.592, 14.9], [4.313, 1.402, 17.73], [4.401, 0.112, 16.164], [9.615, 6.543, 19.79], [10.62, 10.474, 14.721], [4.44, 3.876, 17.944], [3.193, 6.873, 17.616], [0.755, 9.077, 17.935], [1.261, 8.748, 16.108], [1.132, 3.043, 11.293]]}, "run_times": ["melt and quench of 2 cells with the learned potential PET-MAD, 64 runs (164 atoms): 2,344 to 6,112 s each on 4 vCPUs (AMD EPYC, Intel Xeon).", "r²SCAN relaxation, 128 runs (164 atoms): 100 to 1,274 s each on 16 vCPUs (AMD EPYC, Intel Xeon).", "HSE06 single point, 4 runs (164 atoms): 484 to 896 s each on 16 vCPUs (AMD EPYC, Intel Xeon)."]}